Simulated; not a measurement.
{"formula": "RbK5As2", "space_group": "P3m1", "property": "band gap under pressure", "method": {"name": "r²SCAN+rVV10, from cells of slightly less and more volume with the shape and atoms relaxed, at 0 K", "program": "dft", "known_error": "In our tests of r²SCAN on nine mostly stiff crystals without moments, the gap's dE/d ln V was on average 1.0 eV from the measured one and its dE/dP 7 meV per GPa, though a soft crystal's error per GPa can be many times that."}, "caution": "The crystal's structure or ground state is in some doubt; see the notes after the results.", "structure": {"cell": {"a": 5.772, "c": 10.313}, "sites": [["Rb", "1a", 0, 0, 0], ["K", "1a", 0, 0, 0.3353], ["K", "1b", "1/3", "2/3", 0.4963], ["K", "1b", "1/3", "2/3", 0.8331], ["K", "1c", "2/3", "1/3", 0.1723], ["K", "1c", "2/3", "1/3", 0.6585], ["As", "1a", 0, 0, 0.6612], ["As", "1b", "1/3", "2/3", 0.1691]], "relaxed_in": "r²SCAN+rVV10", "starting_structure": "a guess, made by putting other elements into another crystal's structure, and relaxing or resizing it with learned potentials"}, "values": {"gap_slope_with_pressure_meV_per_GPa": 85.9, "gap_slope_with_log_volume_eV": -1.3, "least_direct_gap_slope_with_log_volume_eV": -1.91, "hydrostatic_bulk_modulus_GPa": 15.2}, "ground_state": {"method": "r²SCAN+rVV10", "program": "dft", "energy_above_hull_meV_per_atom": 2, "band_gap_eV": 0.44, "magnetic_order": "none"}, "notes_on_the_results": {"notes": ["With 2% less and more volume (steps of 0.02 in ln V), and the shape and atoms relaxed, the pressure changes by +0.32 and −0.29 GPa, which is a bulk modulus of 15.2 GPa. Each 1% of volume changes a by 0.32% and c by 0.36%.", "The r²SCAN+rVV10 gap changes by +26 meV when squeezed and by −26 meV when stretched, so dE/d ln V is −1.30 eV and dE/dP is 85.9 meV per GPa.", "The least direct gap changes by +38 meV when squeezed and by −38 meV when stretched, so its dE/d ln V is −1.91 eV and its dE/dP is 126.0 meV per GPa.", "The remaining notes are on the crystal's structure and ground state.", "In r²SCAN+rVV10, a gap as narrow as this crystal's is often half the real one, or less."]}, "run_times": {"this_property": ["r²SCAN+rVV10 relaxation in a fixed cell, 5 runs (8 atoms, 196 k-points): from 6 s (1 step) to 30 s (3 steps) on 16 vCPUs, summing to 90 s.", "r²SCAN+rVV10 single point with band energies, 3 runs (8 atoms, bands at 44 k-points): from 27 s to 32 s (both of those: 108 k-points) on 4 vCPUs (Intel Xeon), summing to 90 s.", "Together these used 30 vCPU-minutes."]}}